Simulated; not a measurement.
{"formula": "Zr3Cu2Si4", "space_group": "C2/m", "property": "optical response and colour of a metal", "method": {"name": "r²SCAN", "program": "dft", "known_error": "In our tests on 21 metals, its reflectance near 633 nm missed the measured one by 4 percentage points in the median, but by 19 to 28 in copper, TiN and AuAl₂, and in an earlier test by 38 in VN."}, "notes": ["The spectrum is that of independent particles, without local fields or spin–orbit coupling. The free electrons' damping isn't calculated, but taken as 0.1 eV. The transitions between bands are smeared by 0.1 eV, and their lifetimes, which would smooth peaks and dips, are left out.", "A reflectance is a flat surface's at normal incidence, and the colour is that of its mirror reflection in daylight. They and ε are means over polarisations. The film is free-standing and has that mean ε, and the sunlight is AM1.5G. The sphere is far smaller than the wavelength, and a value for a range is a mean over photon energy.", "r²SCAN puts the filled d bands of Cu too high, so any transitions from them begin too low, in a true metal by some tenths of an eV.", "The lowest plasmon is taken as the first energy at which ε₁ rises through zero with an ε₂ under 2, or under 5 if that zero is sharp. The strongest peak of energy loss can lie far higher. Over 8 eV ε₁ often grazes zero, so the plasmon can be many eV wide, and another zero could have counted. Its energy hasn't been tested against measurement."], "values": {"unscreened_plasma_energy_of_free_electrons_eV": 2.73, "least_unscreened_plasma_energy_over_polarisations_eV": 2.5, "polarisation_of_plasmon_and_onset": "in the direction in which the crystal conducts best", "lowest_plasmon_eV": 17.75, "interband_onset_eV": null, "reflectance_percent": {"450 nm": 49, "550 nm": 50, "633 nm": 52, "650 nm": 52}, "permittivity_at_633_nm": {"ε1": 4.7, "ε2": 22}, "interband_ε2": {"0.5 eV": 71, "0.75 eV": 47, "1 eV": 37, "1.25 eV": 28, "1.5 eV": 23, "2 eV": 21, "3 eV": 16, "5 eV": 12}, "colour_CIELAB": {"L*": 77, "a*": 0, "b*": 2, "C*": 2}, "sunlight_absorbed_by_an_opaque_piece_percent": 45, "daylight_through_a_10_nm_film_percent": 22, "width_of_hyperbolic_range_eV": 0.0, "absorption_of_a_small_sphere_in_water_um2_per_um3": {"400 to 700 nm": 13, "700 to 1350 nm": 5.0}, "mean_interband_ε2_from_800_to_2500_nm": 39}, "structure": {"cell": {"a": 9.966, "b": 3.886, "c": 7.761, "beta": 109.39}, "sites": [["Zr", "2a", 0, 0, 0], ["Zr", "4i", 0.3774, 0, 0.3029], ["Cu", "4i", 0.3245, 0, 0.6642], ["Si", "4i", 0.0882, 0, 0.4134], ["Si", "4i", 0.2813, 0, 0.9337]], "relaxed_in": "r²SCAN", "starting_structure": "a calculated one from the Alexandria database"}, "ground_state": {"method": "r²SCAN", "program": "dft", "energy_above_hull_meV_per_atom": 36, "magnetic_order": "none"}, "notes_on_the_results": {"notes": ["The free electrons' plasma energy is 2.73 eV (3.0 at 9° from a, 2.7 nearly perpendicular to the ab plane and 2.5 along b). The plasmon is given for light polarised in the direction in which the crystal conducts best. That polarisation's ε₁ first rises through zero at 1.36 eV, but with an ε₂ of 25 that is too damped to count as a plasmon. The lowest zero that is sharp, or has little loss, is the plasmon at 17.75 eV.", "For light polarised in the direction in which the crystal conducts best, the ε₂ of the transitions between bands is already over 1 at 0.3 eV, the lowest energy that is looked at, so no onset is given. A clear window, in which it stays under 1 just above the plasmon, is looked for only where the plasmon lies under 5 eV.", "The absorption of a small sphere of it in water has no strong, clear peak between 0.5 and 5 eV, but rises to 43 μm² per μm³ by 5 eV. The sphere's plasmon needs ε₁ near −3.5 and a small ε₂.", "From 0.3 eV, the lowest energy that is looked at, to 1.38 eV, ε₁ is negative for one polarisation and positive for another, and that is the widest of several such stretches. But to count as hyperbolic it has to be larger in size than ε₂ in both, and no such range is 0.05 eV wide. Within that stretch it comes nearest at 0.81 eV, where ε is −9.4 + 48i at 14° from a and 8.0 + 41i along b."]}, "run_times": {"this_property": ["r²SCAN single point with independent-particle optics (9 atoms, 480 k-points, 240-point k-mesh for the optics, 105 bands, k·p interpolation between the k-points): 42 s on 16 vCPUs (Intel Xeon)."]}}